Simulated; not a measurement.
{"step": "Cu(hfac)(cod)* → Cu(cyclo[CCH2CH2CHCHCH2CH2CH])(hfac)* + H*", "covered_by": "Al*, 29 in the cell, or 15.9 a nm²", "abbreviations": {"cod": "1,5-cyclooctadiene, C8H12", "hfac": "hexafluoroacetylacetonate, C5HO2F6"}, "face": "θ-CuAl₂(001)", "about": "Part of a network of reactions for the thermal atomic layer deposition of CuAl2 on itself. The slab was cut from the crystal at rev-vdW-DF2's lattice (a = 6.044, c = 4.870 Å), and is 7.1 Å thick, with its lowest 55% of atoms held and Al outermost. In rev-vdW-DF2 it had the lowest surface energy of 29 endings of 9 low-index faces that aren't polar, each in its smallest cell, at chemical potentials midway between those of the film's equilibria with its two neighbouring solids. In rev-vdW-DF2's tests of this slab with Cl, CO and an adatom, a finer k-mesh than the energies' moved an energy of adsorption by up to 0.07 eV (5.8%), a wider cell (where the site was the same) by 0.02 eV (1.8%), and more held layers by 0.10 eV (8.0%), where the percentages are of those energies' mean size. The film is taken to be this form of the crystal, though it may grow in another, or be amorphous.", "method": "Plane-wave PAW DFT in our DFT code. rev-vdW-DF2 made the structures and vibrations, from starts that learned potentials proposed, and r²SCAN+rVV10, optB88-vdW and RPBE are single points on those structures. optB88-vdW is close kin to rev-vdW-DF2, so their agreement shows little. RPBE has no dispersion, so it binds large fragments too weakly, to the slab and to each other. A star marks what is adsorbed. Energies are electronic, with no zero-point energy unless they say so. PET-MAD ran with D3 dispersion. The slab is Al80Cu30, with its lowest 60 atoms held, in a cell of 1.83 nm² by 30 Å, with a dipole correction. Its k-mesh is 2×2 shifted for structures and 3×3 for energies, which are extrapolated from a Gaussian smearing of 0.2 eV. Each energy had a search for lower electronic states. rev-vdW-DF2's also tested for a magnet, and the other methods have spin only where it found one. In a bond or a structure the slab's atoms are marked (s) and the layer's (l), and z is from the slab's highest atom under the layer alone. Atoms count as bonded within 1.22 times the sum of their covalent radii plus 0.1 Å, and hollows of different stacking aren't told apart. Wavenumbers are with the slab held still, so by the reduced mass the stretch of a bond to one of its atoms is too low, by up to about half where that atom is much the lighter. The layer is held still too, so the stretch of a heavy atom's bond to one of its light atoms can be several times too low. The layer serves as the surface. Its atoms stay near their places in the lowest arrangement found in which all touch the slab, and none of the slab's moves by over about 1.8 Å. Each energy is taken against that layer alone. Whatever the equation names is added to the whole layer. Whether such a layer would form, or last at a process's temperature, isn't tested here. Each reactant and product is at its lowest found, in a cell of its own with the whole layer. But Cu(hfac)(cod)* was sought by landing the free molecule, so a lower form may lie behind a barrier. A path may pass through such a form, and the values still count from the given one.", "the_layer_alone_in_rev-vdW-DF2": {"copies_by_their_bonds": {"Al to 4 Al and 1 Cu": 9, "Al to 2 Al": 7, "Al to 1 Al": 7, "no bond to the slab": 3, "Al to 3 Al": 2, "Al to 3 Al and 1 Cu": 1}, "contacts_of_bonding_length_between_copies": {"Al–Al": 73}}, "search": "The learned potential PET-MAD began 18 scans and 40 guesses with the bonds half made, and refined the lowest. DFT tried 2 of its lowest paths, and a lower one may exist. Moves between sites are taken to be faster than the step.", "known_errors": ["Against 15 barriers of small molecules on Ru, Rh, Ir and NiAl, derived from measurements (three are those of functionals that match molecular beams, one of them RPBE), the mean absolute error was 0.41 eV (46% of the mean size) in rev-vdW-DF2, 0.50 (55%) in r²SCAN+rVV10, 0.35 (39%) in optB88-vdW and 0.16 (18%) in RPBE. On average rev-vdW-DF2 put the 7 from the gas 0.56 eV (77%) too low, the 5 splittings on the surface 0.29 eV (31%) too low and the 3 recombinations 0.28 eV (22%) too high. In rev-vdW-DF2, 29 differences between them of over 0.2 eV (0.87 on average) were 58% off, and 86% had the right sign. So rev-vdW-DF2 missed our pass mark (0.2 eV and 25%, with differences under 50% off and 85% right in sign). RPBE met it. Trends between faces are barely tested. No measured case had a halogen, a precursor or a large ligand, or was on Mo or a silicide.", "In all 26 whole reactions that were checked against tabulated enthalpies (of metal halides, carbonyls and RuO₄), all four methods put the way from the gaseous precursor to the film too far uphill, by a mean 1.6 to 1.9 eV a molecule (47% to 57% of the mean size). Their spread doesn't show this error, and how it's shared among the steps is unknown.", "That check is of clean faces. Among spectators only two values were checked, water's binding among O on Ru and CO's barrier to burning among O on Rh (with 0.44 of a layer, against the measured 0.5), and the mean absolute error was 0.18 eV (20% of the mean size) in rev-vdW-DF2, 0.33 (37%) in r²SCAN+rVV10, 0.18 (21%) in optB88-vdW and 0.27 (30%) in RPBE. These are too few for a pass.", "A lower arrangement may exist. A fragment that is no step's reactant has seldom had such a start.", "Of 161 random states and tops on covered faces, a search twice as long from another seed found one lower by over 0.1 eV for 29 (18%), by 1.12 eV at most, and only a higher one for 25. It found one for 1 of the 2 that had none.", "In 14 random cases with no spin in the narrower cells, VASP's r²SCAN+rVV10 gave the saddles' heights over their two ends within 0.008 eV of this program's on average (1.0% of their mean size), and 0.04 eV at worst."], "outcome": "The top is a saddle that was converged on DFT's forces, with a negative curvature along its mode. DFT relaxations from its two sides gave the structures before and after it. Those could stop at 0.05 eV/Å, so either may be a shelf and no true minimum.", "top_above_the_reactants_eV": {"covered": {"rev-vdW-DF2": 1.59, "r²SCAN+rVV10": 1.55, "optB88-vdW": 1.67, "RPBE": 1.94, "range": "0.39 eV, 23% of their mean size (0.12 eV without RPBE)"}}, "top_above_the_free_molecule_eV": {"covered": {"rev-vdW-DF2": -1.32, "r²SCAN+rVV10": -1.53, "optB88-vdW": -1.59, "RPBE": 1.07, "range": "2.66 eV, 193% of their mean size (0.27 eV without RPBE)", "signs": "differ, but only by RPBE's"}}, "rates": {"about": "By transition-state theory, at kT/h over the highest in free energy of the top and the two sides, with no tunnelling, diffusion or count of equivalent paths. Where two fragments meet, a constant is per site, and is to be multiplied by both coverages. The adsorbate's atoms vibrate harmonically on a rigid slab, with imaginary modes and those under 50 cm⁻¹ raised to that, which understates the entropy of what is loosely bound. They leave out the layer's own vibrations and the entropy of its arrangements. The products apart have no energy here, so no rise to them is counted.", "°C": [200, 300, 400], "forward": {"rev-vdW-DF2_zero_point_change_to_the_top_eV": -0.22, "rev-vdW-DF2_prefactor_over_the_top_at_300_°C_per_s": "1.4e+12", "log10_rate_constant_per_s": {"rev-vdW-DF2": [-2.6, 0.0, 1.9], "r²SCAN+rVV10": [-2.1, 0.4, 2.2], "optB88-vdW": [-3.4, -0.6, 1.3], "RPBE": [-6.2, -3.0, -0.7], "range": [4.1, 3.4, 2.9], "range_without_RPBE": [1.3, 1.0, 0.9]}}, "from_the_gas": {"about": "Of an ideal gas that is trapped at every collision, and then either leaves or takes this step, on 15 sites a nm².", "collisions_per_site_and_s_at_10_Pa": [4100.0, 3800.0, 3500.0], "log10_chance_per_collision": {"rev-vdW-DF2": [0.0, 0.0, 0.0], "r²SCAN+rVV10": [0.0, 0.0, 0.0], "optB88-vdW": [0.0, 0.0, 0.0], "RPBE": [-16.3, -14.6, -13.3], "range": [16.3, 14.6, 13.3], "range_without_RPBE": [0.0, 0.0, 0.0]}}}, "in_rev-vdW-DF2": {"apart": {"Cu(hfac)(cod)*": "Cu to 2 Al; O to 1 Al (×2); C to 1 Al"}, "along_the_path": {"before": {"eV_against_the_top_on_the_structures_mesh": -1.33, "parting_C2–H3_Å": 1.1, "bonded": "Cu to 3 Al; O to 1 Al (×2); C to 1 Al"}, "top": {"eV_against_the_top_on_the_structures_mesh": 0.0, "parting_C2–H3_Å": 1.46, "bonded": "Cu to 3 Al; C to 1 Al (×2); H to 1 Al; O to 1 Al (×2)"}, "after": {"eV_against_the_top_on_the_structures_mesh": -0.67, "parting_C2–H3_Å": 2.99, "bonded": "Cu to 2 Al; C to 1 Al (×2); H to 1 Al; O to 1 Al (×2)"}}, "at_the_top": {"bonds_to_the_slab_Å": {"Cu1–Al(l)": [2.64, 2.66, 2.99], "C2–Al(l)": [2.08], "H3–Al(l)": [1.85], "O22–Al(l)": [1.83], "C26–Al(l)": [2.16], "O27–Al(l)": [1.82]}, "own_bonds_Å": {"Cu1–C2": 2.37, "Cu1–C4": 2.16, "C2–C4": 1.41, "C4–C6": 1.52, "C6–C9": 1.55, "Cu1–C12": 2.13, "C9–C12": 1.51, "Cu1–C14": 2.18, "C12–C14": 1.37, "C14–C16": 1.51, "C2–C19": 1.53, "C16–C19": 1.56, "Cu1–O22": 2.15, "O22–C23": 1.36, "C23–C24": 1.35, "C24–C26": 1.47, "C26–O27": 1.43, "C26–C28": 1.52, "C28–F29": 1.37, "C28–F30": 1.36, "C28–F31": 1.36, "C23–C32": 1.51, "C32–F33": 1.36, "C32–F34": 1.37, "C32–F35": 1.35}, "bader_charge_e": "not given, as its basins were doubtful", "work_function_eV": {"the_layer_alone": 4.29, "with_it": 4.09}, "wavenumbers_cm-1": "911i 28 35 42 44 59 65 68 75 81 90 97 109 118 138 152 163 183 193 199 215 230 262 268 296 307 317 319 325 364 381 396 435 466 473 488 495 503 512 554 594 611 639 650 665 683 727 732 748 779 782 808 814 825 846 852 871 892 904 938 954 966 982 1008 1008 1021 1031 1053 1071 1077 1097 1143 1154 1166 1167 1185 1208 1227 1250 1256 1282 1288 1311 1316 1328 1371 1398 1418 1424 1434 1459 1546 1630 2887 2911 2926 2948 2953 2964 2980 2987 3001 3033 3049 3097"}}, "notes": ["The two faces' tops are bound in unlike ways, so their difference includes a change of path."], "doubts": ["Some of these results are doubtful; see the notes after them."], "notes_on_the_results": {"doubts": ["Cu(hfac)(cod)* moves an atom of the slab or the layer by 1.56 Å, so it doesn't simply lie on the face as that was cut.", "In rev-vdW-DF2 4 of 5 starts of Cu(hfac)(cod)* on the clean face didn't stay as they were. The lowest of those became Cu(cod)* + hfac*, 0.62 eV below the given state, which may be short-lived.", "On PET-MAD 19 of 112 starts of Cu(hfac)(cod)* on the clean face broke up, so it may split as it lands. Its state is only the lowest that stayed whole.", "The top moves an atom of the slab or the layer by 1.17 Å, so it doesn't simply lie on the face as that was cut."]}, "run_times": ["a search for a fragment's layers with the learned potential PET-MAD (140 atoms): 4,751 s on 16 vCPUs (AMD EPYC).", "anneals by molecular dynamics, and relaxations with a learned potential, and not DFT (139 atoms): 157 s on one shared H100.", "relaxations with a learned potential, and not DFT (139 atoms): 3 s on one shared H100.", "rev-vdW-DF2 relaxation of a slab in our DFT code, 5 runs (139 atoms): 76 to 296 s each on 16 vCPUs (AMD EPYC, Intel Xeon).", "rev-vdW-DF2 single point on a slab in our DFT code, with a search for lower electronic states, 2 runs (139 atoms): 48 to 547 s each on 16 vCPUs (AMD EPYC, Intel Xeon).", "a search for a fragment's poses with the learned potential PET-MAD (174 atoms): 3,572 s on 16 vCPUs (Intel Xeon).", "a search for a step's saddles with the learned potential PET-MAD (174 atoms): 4,924 s on 16 vCPUs (AMD EPYC).", "rev-vdW-DF2 search for a saddle and its ends in our DFT code, with the learned potential PET-MAD choosing the steps (174 atoms): 2,351 s on 16 vCPUs (Intel Xeon).", "a run of our DFT code that needed more memory, 2 runs (139 to 174 atoms): 232 to 433 s each on 16 vCPUs (AMD EPYC, Intel Xeon).", "rev-vdW-DF2 single point on a slab in our DFT code, with a search for lower electronic states, 2 runs (139 to 174 atoms): 192 to 211 s each on 32 vCPUs (AMD EPYC, Intel Xeon).", "r²SCAN+rVV10 single point on a slab in our DFT code, with a search for lower electronic states, 2 runs (139 to 174 atoms): 388 to 729 s each on 16 vCPUs (Intel Xeon).", "optB88-vdW single point on a slab in our DFT code, with a search for lower electronic states, 2 runs (139 to 174 atoms): 80 to 167 s each on 16 vCPUs (AMD EPYC).", "RPBE single point on a slab in our DFT code, with a search for lower electronic states, 2 runs (139 to 174 atoms): 95 to 186 s each on 16 vCPUs (AMD EPYC, Intel Xeon).", "rev-vdW-DF2 force constants of an adsorbate by finite differences in our DFT code, 6 runs (174 atoms): 887 to 3,591 s each on 16 vCPUs (AMD EPYC, Intel Xeon)."]}